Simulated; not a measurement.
{"formula": "MoSe2", "space_group": "P6_3/mmc", "property": "thermal expansion", "method": {"name": "the quasi-harmonic approximation to first order (Grüneisen's relation), by finite displacements in r²SCAN+rVV10", "program": "The DFT code for the forces and stresses, with our own scripts for the phonons and their sums", "known_error": "In our test of r²SCAN+rVV10 on four simple layered crystals, none of them a halide, a metal or a magnet, the mean coefficient was up to 15% from the measured one, and an axis's up to a third."}, "notes": ["The phonons are frozen waves at the 4 distinct wavevectors of a superlattice 13.1 Å across, in supercells of up to 24 atoms, with the crystal pulled and pushed by up to 0.8%. The modes that bend and part the layers lie in a small part of the zone, so our own scripts interpolate the force constants to a dense mesh, leaving out the long-range field of any polar mode.", "The modes and the stiffness are kept as at 0 K, so above 300 K a real crystal's coefficient usually rises further than these do.", "The full quasi-harmonic approximation, which lets the crystal soften as it swells, tends to overshoot in insulators. Here the full approximation takes each frequency as a straight line in the strain. In our test on seven cubic crystals, a fifth to a third of its rise over the first-order value came from that simplification.", "The listed modes are at the volume of 0 K, and their Grüneisen parameters are for pressure from all sides. A single mode's is less sure than a group's, above all at a low frequency.", "Left out are defects, melting and other changes of phase, and any anharmonicity beyond the modes' shift with strain.", "A mean coefficient is over the directions, and at one temperature unless a range is named. The bulk moduli are Reuss's bound. Those at 0 and 300 K are the static lattice's at those temperatures' volumes, so they have only the softening that comes from swelling. The modes are grouped by frequency, and their Grüneisen parameters are weighted by heat capacity. Those, the thermal pressures and any compliances are at the volume of 0 K with zero-point motion, and the mean coefficient is the thermal pressure over three times the modulus there.", "Wavevectors q are in the reciprocal axes of the conventional cell."], "caution": "The crystal's structure or ground state is in some doubt; see the notes after the results.", "values": {"mean_linear_expansion_at_300_K_1e-6_per_K": 8.0, "expansion_by_axis_at_300_K_1e-6_per_K": {"a": 7.0, "b": 7.0, "c": 10.0}, "thermal_pressure_by_axis_at_300_K_MPa_per_K": {"a": 1.7, "b": 1.7, "c": 0.62}, "compliances_at_0_K_per_TPa": {"S11 + S12": 4.46, "S13": -1.06, "S33": 22.0}, "mean_linear_expansion_by_temperature_1e-6_per_K": {"100 K": 5.5, "200 K": 7.5, "300 K": 8.0, "400 K": 8.2, "500 K": 8.4, "700 K": 8.5, "1000 K": 8.5, "1300 K": 8.5}, "mean_linear_expansion_from_300_to_1000_K_1e-6_per_K": 8.4, "fully_quasi_harmonic_expansion_at_300_K_1e-6_per_K": 8.5, "mean_gruneisen_parameter_at_300_K": 0.49, "mean_frequency_by_third_of_the_modes_cm-1": {"lowest": 114, "middle": 202, "highest": 296}, "gruneisen_parameter_by_third_of_the_modes": {"lowest": 0.8, "middle": 0.4, "highest": 0.3}, "part_of_mean_expansion_by_third_of_the_modes_1e-6_per_K": {"lowest": 4.5, "middle": 2.0, "highest": 1.6}, "thermal_pressure_at_300_K_MPa_per_K": 0.9, "zero_point_swelling_percent_of_volume": 0.29, "volume_at_300_K_Å3_per_atom": 20.82, "density_at_300_K_g_per_cm3": 6.75, "static_bulk_modulus_GPa": 38, "bulk_modulus_at_0_K_GPa": 37, "bulk_modulus_at_300_K_GPa": 35, "heat_capacity_at_constant_pressure_at_300_K_J_per_K_mol_atoms": 22.9, "specific_heat_at_300_K_J_per_g_K": 0.271, "calculated_wavevectors": [{"at": "Γ", "modes_as_cm-1_and_gruneisen_parameter": [[25, 6.3], [25, 6.3], [43, 8.2], [168, 0.2], [168, 0.2], [169, 0.3], [169, 0.3], [243, 0.16], [247, 0.45], [286, 0.22], [286, 0.22], [286, 0.23], [286, 0.23], [352, 0.17], [355, 0.24]]}, {"at": "q = (1/4, 0, 0)", "modes_as_cm-1_and_gruneisen_parameter": [[72, 1.5], [75, 1.4], [81, 0.3], [85, 0.9], [129, 0.3], [132, 0.6], [176, 0.22], [178, 0.36], [198, 0.25], [202, 0.5], [223, 0.29], [225, 0.35], [286, 0.26], [286, 0.27], [293, 0.27], [295, 0.35], [326, 0.26], [326, 0.27]]}, {"at": "M", "modes_as_cm-1_and_gruneisen_parameter": [[108, 0.2], [112, 0.6], [133, 0.3], [141, 0.8], [161, 0.1], [164, 0.3], [183, 0.24], [185, 0.4], [202, 0.29], [208, 0.63], [221, 0.36], [223, 0.45], [281, 0.29], [281, 0.31], [294, 0.35], [294, 0.38], [296, 0.35], [296, 0.35]]}, {"at": "q = (1/4, 1/4, 0)", "modes_as_cm-1_and_gruneisen_parameter": [[124, 0.4], [130, 0.8], [132, 0.2], [135, 0.6], [146, 0.1], [149, 0.4], [194, 0.3], [197, 0.47], [203, 0.26], [208, 0.58], [212, 0.32], [214, 0.43], [280, 0.32], [282, 0.37], [294, 0.34], [295, 0.35], [296, 0.33], [297, 0.35]]}]}, "measured": ["Measured: bulk modulus 45.7 GPa.", "Measured: bulk modulus 45.7 GPa (2H, high-pressure X-ray diffraction).", "Measured: density 6.9 g/cm³ (hexagonal, 298 K).", "Measured: density 6.98 g/cm³ (2H).", "Measured: density 6.9 g/cm³ (2H).", "Measured: heat capacity 70.584 J/(mol K) (298.15 K).", "Measured: heat capacity 68.61 J/(mol K) (298.15 K, adiabatic calorimetry).", "Measured: heat capacity 70.6 J/(mol K) (298.15 K).", "Measured: linear thermal expansion coefficient 7.2 10⁻⁶/K (in the basal plane, 293 to 1073 K, X-ray diffraction)."], "structure": {"cell": {"a": 3.305, "c": 13.092}, "sites": [["Mo", "2c", "1/3", "2/3", 0.25], ["Se", "4f", "1/3", "2/3", 0.6234]], "relaxed_in": "r²SCAN+rVV10", "starting_structure": "a calculated one from the Materials Project"}, "ground_state": {"method": "r²SCAN+rVV10", "program": "dft", "energy_above_hull_meV_per_atom": 0, "magnetic_order": "none"}, "notes_on_the_results": {"notes": ["As a check, a set that samples the zone more coarsely (the 3 distinct wavevectors of a superlattice 9.9 Å across, in supercells of up to 18 atoms) gives a mean coefficient of 7.9 × 10⁻⁶/K and a mean Grüneisen parameter of 0.48. Along an axis the two sets' coefficients differ by up to 0.4 × 10⁻⁶/K.", "In the coarser set of wavevectors, the Grüneisen parameters of the groups of modes differ by up to 0.02, and their mean frequencies by up to 1%.", "No mode at these wavevectors has a negative Grüneisen parameter.", "In DFT the crystal has no imaginary mode at the wavevectors that were calculated for these numbers, at the volume that it has at rest. It is stable throughout the zone in the learned potentials PET-OMAD and PET-MAD, on structures that the potentials relaxed and DFT didn't.", "A separate calculation of its harmonic spectrum, by frozen waves, found no imaginary mode at its own wavevectors.", "The remaining notes are on the crystal's structure and ground state.", "At its size, the gap in r²SCAN+rVV10 is typically 20 to 40% too narrow, by our tests, and can be under half the real one."]}, "run_times": {"this_property": ["The learned potential PET-OMAD, relaxation, and quasi-harmonic phonons in supercells (6-atom unit cell): 1.7 min on 4 vCPUs (AMD EPYC).", "The learned potential PET-MAD, relaxation, and quasi-harmonic phonons in supercells (6-atom unit cell): 58 s on 4 vCPUs (Intel Xeon).", "The learned potential PET-OMat, relaxation (6 atoms): 9 s on 4 vCPUs (Intel Xeon).", "r²SCAN+rVV10 single point, 12 runs (6 atoms, 588 k-points): 7 to 14 s each on 4 vCPUs (AMD EPYC), summing to 2.2 min.", "r²SCAN+rVV10 single point, 84 runs: from 11 s (6 atoms, 507 k-points) to 82 s (24 atoms, 120 k-points) on 16 vCPUs (AMD EPYC), summing to 56 min.", "Together these used 15 vCPU-hours."]}}